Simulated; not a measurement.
{"step": "Sc(acac)3* + H* → Sc(acac)2* + Hacac*", "abbreviations": {"Hacac": "acetylacetone (enol), C5H8O2", "acac": "acetylacetonate, C5H7O2"}, "face": "ScSi(010)", "about": "Part of a network of reactions for the thermal atomic layer deposition of ScSi on itself. The slab was cut from the crystal at rev-vdW-DF2's lattice (a = 3.975, b = 9.870, c = 3.658 Å), and is 7.6 Å thick, with its lowest 50% of atoms held and Sc and Si outermost. In rev-vdW-DF2 it had the lowest surface energy of 26 endings of 9 low-index faces that aren't polar, each in its smallest cell, at chemical potentials midway between those of the film's equilibria with its two neighbouring solids. In rev-vdW-DF2's tests of this slab with Cl, CO and an adatom, a finer k-mesh than the energies' moved an energy of adsorption by up to 0.01 eV (0.6%), a wider cell (where the site was the same) by 0.007 eV (0.3%), and more held layers by 0.02 eV (1.1%), where the percentages are of those energies' mean size. Its low work function can bring the program's warning of density in the vacuum, but 7.5 Å more vacuum moved the energies of HN(CH₃)₂, CH₃ and Br by at most 0.001 eV (0.1% of their binding).", "method": "Plane-wave PAW DFT in our DFT code. rev-vdW-DF2 made the structures and vibrations, from starts that learned potentials proposed, and r²SCAN+rVV10, optB88-vdW and RPBE are single points on those structures. optB88-vdW is close kin to rev-vdW-DF2, so their agreement shows little, and RPBE has no dispersion, so it binds large fragments too weakly. A star marks what is adsorbed. Each fragment is alone in its cell on a clean face, where a film that grows is crowded and rough. Energies are electronic, with no zero-point energy unless they say so. The slab is Sc44Si44, with its lowest 44 atoms held, in a cell of 1.60 nm² by 27.5 Å, with a dipole correction. Its k-mesh is 2×2 shifted for structures and 2×2 shifted for energies, which are extrapolated from a Gaussian smearing of 0.2 eV. Each energy had a search for lower electronic states. rev-vdW-DF2's also tested for a magnet, and the other methods have spin only where it found one. Wavenumbers are with the slab held still, so by the reduced mass the stretch of a bond to one of its atoms is too low, by up to about half where that atom is much the lighter. Reactants and products are each at their lowest found, and apart, from runs that aren't among those timed here. For a metal complex that any cycle doses, a whole silane, H2, O2, O3 and N2O, that is only among the forms in which it lands from the gas. Atoms count as bonded within 1.22 times the sum of their covalent radii plus 0.1 Å, and hollows of different stacking aren't told apart.", "search": "The learned potential PET-MAD began 64 scans, and refined the lowest, which it also tried at 24 other places. Another learned potential climbed from 32 copies of the lowest tops. DFT tried 2 of the lowest paths, and a lower one may exist. Moves between sites and conformers are taken to be faster than the step. One calculator jumped between all these structures, which is the likely cause of any warning on its trajectory's energy.", "known_errors": ["Against 15 barriers of small molecules on Ru, Rh, Ir and NiAl, derived from measurements (three are those of functionals that match molecular beams, one of them RPBE), the mean absolute error was 0.41 eV (46% of the mean size) in rev-vdW-DF2, 0.50 (55%) in r²SCAN+rVV10, 0.35 (39%) in optB88-vdW and 0.16 (18%) in RPBE. On average rev-vdW-DF2 put the 7 from the gas 0.56 eV (77%) too low, the 5 splittings on the surface 0.29 eV (31%) too low and the 3 recombinations 0.28 eV (22%) too high. In rev-vdW-DF2, 29 differences between them of over 0.2 eV (0.87 on average) were 58% off, and 86% had the right sign. So rev-vdW-DF2 missed our pass mark (0.2 eV and 25%, with differences under 50% off and 85% right in sign). RPBE met it. Trends between faces are barely tested. No measured case had a halogen, a precursor or a large ligand, or was on Mo or a silicide.", "In all 26 whole reactions that were checked against tabulated enthalpies (of metal halides, carbonyls and RuO₄), all four methods put the way from the gaseous precursor to the film too far uphill, by a mean 1.6 to 1.9 eV a molecule (47% to 57% of the mean size). Their spread doesn't show this error, and how it's shared among the steps is unknown.", "A random 162 steps were searched again on PET-MAD alone, about three times as hard and from another seed. In rev-vdW-DF2 its top was over 0.1 eV lower (about 14% of a typical barrier) in 24, and that much higher in 11. Only 10 of the lower ones were converged saddles that lead to the products, and those were at most 0.5 eV lower.", "As a test of the program alone, VASP made r²SCAN+rVV10 single points on the same structures for 1099 steps of smaller fragments without spin. Its barriers differed from our DFT code's by a mean 0.004 eV (0.6% of their mean size), and by at most 0.03."], "outcome": "The top is a saddle that was converged on DFT's forces, with a negative curvature along its mode. DFT relaxations from its two sides gave the structures before and after it. Those could stop at 0.05 eV/Å, so either may be a shelf and no true minimum.", "top_above_the_reactants_eV": {"r²SCAN+rVV10": 2.81, "optB88-vdW": 2.78, "RPBE": 2.8}, "reaction_energy_eV": {"rev-vdW-DF2": -0.1, "r²SCAN+rVV10": -0.08, "optB88-vdW": 0.04, "RPBE": 0.09, "range": "0.19 eV, of values near zero (0.14 eV without RPBE)", "signs": "differ"}, "rates": {"about": "By transition-state theory, at kT/h over the highest in free energy of the top and the two sides, with no tunnelling, diffusion or count of equivalent paths. Where two fragments meet, a constant is per site, and is to be multiplied by both coverages. The adsorbate's atoms vibrate harmonically on a rigid slab, with imaginary modes and those under 50 cm⁻¹ raised to that, which understates the entropy of what is loosely bound.", "°C": [200, 300, 400], "forward": {"rev-vdW-DF2_zero_point_change_to_the_top_eV": -0.02, "rev-vdW-DF2_prefactor_over_the_top_at_300_°C_per_s": "1.6e+13", "log10_rate_constant_per_s": {"rev-vdW-DF2": [-14.8, -9.9, -6.4], "r²SCAN+rVV10": [-16.6, -11.3, -7.6], "optB88-vdW": [-16.3, -11.1, -7.4], "RPBE": [-16.5, -11.3, -7.6], "range": [1.8, 1.4, 1.2], "range_without_RPBE": [1.8, 1.4, 1.2]}}, "backward": {"rev-vdW-DF2_zero_point_change_to_the_top_eV": -0.14, "rev-vdW-DF2_prefactor_over_the_top_at_300_°C_per_s": "1.0e+14", "log10_rate_constant_per_s": {"rev-vdW-DF2": [-13.8, -8.8, -5.4], "r²SCAN+rVV10": [-15.4, -10.2, -6.5], "optB88-vdW": [-13.8, -8.8, -5.4], "RPBE": [-13.5, -8.6, -5.2], "range": [1.9, 1.6, 1.3], "range_without_RPBE": [1.6, 1.4, 1.1]}}}, "in_rev-vdW-DF2": {"apart": {"Sc(acac)3*": "Sc to 4 Sc and 1 Si; O to 1 Sc (×5); C to 1 Sc (×3); C to 2 Sc", "H*": "H to 2 Sc", "Sc(acac)2*": "Sc to 4 Sc and 1 Si; O to 1 Sc (×4); C to 1 Sc", "Hacac*": "C to 1 Sc (×3); H to 1 Sc; O to 1 Sc (×2)"}, "along_the_path": {"before": {"eV_against_the_top_on_the_structures_mesh": -2.01, "parting_Sc1–O43_Å": 2.22, "forming_O43–H44_Å": 3.01, "bonded": "Sc to 4 Sc and 1 Si; O to 1 Sc (×4); C to 1 Sc (×3); O to 2 Sc; H to 2 Sc"}, "top": {"eV_against_the_top_on_the_structures_mesh": 0.0, "parting_Sc1–O43_Å": 4.11, "forming_O43–H44_Å": 1.32, "bonded": "Sc to 3 Sc and 1 Si; O to 1 Sc (×4); C to 1 Sc (×4); H to 1 Sc; O to 2 Sc; H to 1 Sc and 1 Si"}, "after": {"eV_against_the_top_on_the_structures_mesh": -0.97, "parting_Sc1–O43_Å": 3.54, "forming_O43–H44_Å": 1.0, "bonded": "Sc to 3 Sc and 1 Si; O to 1 Sc (×4); C to 1 Sc (×4); H to 1 Sc; O to 2 Sc"}}, "at_the_top": {"bonds_to_the_slab_Å": {"Sc1–Si(s)": [2.79], "Sc1–Sc(s)": [3.31, 3.35, 3.56], "O7–Sc(s)": [2.22], "O21–Sc(s)": [2.01], "O29–Sc(s)": [1.98], "C30–Sc(s)": [2.69], "H32–Sc(s)": [2.25], "C34–Sc(s)": [2.37], "O35–Sc(s)": [2.19, 2.3], "C36–Sc(s)": [2.61], "C38–Sc(s)": [2.64], "O43–Sc(s)": [2.13], "H44–Si(s)": [1.84], "H44–Sc(s)": [2.06]}, "own_bonds_Å": {"C2–C6": 1.5, "Sc1–O7": 2.19, "C6–O7": 1.32, "C6–C8": 1.39, "C8–C10": 1.42, "C10–C11": 1.5, "Sc1–O15": 2.06, "C10–O15": 1.28, "Sc1–C20": 2.39, "C16–C20": 1.5, "Sc1–O21": 2.18, "C20–O21": 1.35, "Sc1–C22": 2.42, "C20–C22": 1.41, "Sc1–C24": 2.3, "C22–C24": 1.42, "C24–C25": 1.5, "Sc1–O29": 2.18, "C24–O29": 1.36, "C30–C34": 1.52, "C34–O35": 1.36, "C34–C36": 1.43, "C36–C38": 1.41, "C38–C39": 1.51, "C38–O43": 1.39}, "bader_charge_e": -2.52, "bader_charges_e": {"Sc1": 1.72, "C2": 0.01, "C6": 0.66, "O7": -1.24, "C8": -0.04, "C10": 0.77, "C11": 0.01, "O15": -1.19, "C16": 0.04, "C20": 0.46, "O21": -1.25, "C22": -0.1, "C24": 0.4, "C25": 0.04, "O29": -1.24, "C30": -0.0, "C34": 0.39, "O35": -1.21, "C36": -0.14, "C38": 0.36, "C39": 0.03, "O43": -1.1}, "work_function_eV": {"clean": 2.94, "with_it": 2.68}, "d_band_centre_of_the_bonded_atoms_when_clean_eV": 1.38, "largest_move_of_a_slab_atom_Å": 0.5, "wavenumbers_cm-1": "1192i 30 50 64 70 72 80 84 97 111 114 126 133 139 146 152 160 166 170 172 186 188 194 198 207 213 214 228 237 246 250 267 279 311 312 323 363 369 376 387 399 406 413 419 435 476 477 504 507 514 528 616 617 622 639 738 779 793 823 833 851 893 904 909 922 960 983 985 991 996 998 1002 1004 1008 1010 1013 1033 1077 1142 1145 1160 1233 1244 1245 1280 1294 1309 1333 1338 1344 1348 1350 1353 1357 1365 1388 1394 1409 1411 1412 1414 1417 1429 1434 1437 1445 1455 1479 1514 1520 1524 2686 2876 2891 2902 2904 2905 2915 2938 2944 2948 2954 2992 2993 3003 3019 3019 3028 3030 3042 3077 3099", "structure_Å": "Sc1 0.00 0.00 2.35; C2 0.95 4.13 3.62; H3 2.02 3.86 3.53; H4 0.80 4.66 4.57; H5 0.71 4.82 2.79; C6 0.11 2.89 3.52; O7 0.29 2.17 2.43; C8 -0.79 2.55 4.52; H9 -0.90 3.23 5.36; C10 -1.63 1.41 4.50; C11 -2.67 1.21 5.56; H12 -3.62 0.92 5.09; H13 -2.37 0.38 6.22; H14 -2.83 2.11 6.17; O15 -1.55 0.49 3.61; C16 -1.05 -2.80 4.29; H17 -1.11 -3.87 4.01; H18 -2.04 -2.36 4.09; H19 -0.84 -2.73 5.36; C20 0.00 -2.11 3.47; O21 -0.19 -2.16 2.13; C22 1.04 -1.36 4.05; H23 1.00 -1.29 5.14; C24 1.97 -0.48 3.44; C25 2.98 0.32 4.20; H26 2.73 0.37 5.26; H27 3.99 -0.11 4.09; H28 3.03 1.35 3.80; O29 2.11 -0.48 2.08; C30 -2.54 5.97 2.85; H31 -1.83 5.88 3.69; H32 -2.09 6.79 2.22; H33 -3.49 6.38 3.22; C34 -2.70 4.64 2.15; O35 -1.52 4.22 1.62; C36 -3.88 3.90 2.46; H37 -4.59 4.56 2.99; C38 -4.46 2.62 2.35; C39 -5.69 2.30 3.18; H40 -6.30 3.19 3.37; H41 -6.32 1.55 2.67; H42 -5.41 1.86 4.16; O43 -3.82 1.47 1.92; H44 -4.73 1.01 1.09; Si(s) -0.26 0.22 -0.43; Sc(s) -0.54 -2.50 0.18; Sc(s) -0.16 2.99 0.42; Sc(s) 2.42 -0.41 0.13; Sc(s) -2.23 5.86 0.18; Sc(s) -5.09 3.94 0.15; Sc(s) -2.94 0.76 0.11; Si(s) -5.59 1.24 -0.52"}}, "notes": ["Whatever has over nine atoms other than H is in a wider cell than the rest. Each energy is taken against its own cell's clean slab."], "run_times": ["a search for a fragment's poses with the learned potential PET-MAD (131 atoms): 4,045 s on 16 vCPUs (AMD EPYC).", "a search for a step's saddles with the learned potential PET-MAD (132 atoms): 9,350 s on 16 vCPUs (Intel Xeon).", "rev-vdW-DF2 search for a saddle and its ends in our DFT code, with the learned potential PET-MAD choosing the steps, 2 runs (132 atoms): 1,131 to 1,264 s each on 16 vCPUs (AMD EPYC).", "rev-vdW-DF2 relaxation of a slab in our DFT code (88 atoms): 95 s on 16 vCPUs (Intel Xeon).", "rev-vdW-DF2 single point on a slab in our DFT code, with a search for lower electronic states, 3 runs (88 to 132 atoms): 34 to 303 s each on 16 vCPUs (AMD EPYC).", "r²SCAN+rVV10 single point on a slab in our DFT code, with a search for lower electronic states, 2 runs (88 to 132 atoms): 129 to 173 s each on 16 vCPUs (AMD EPYC, Intel Xeon).", "optB88-vdW single point on a slab in our DFT code, with a search for lower electronic states, 2 runs (88 to 132 atoms): 49 to 91 s each on 16 vCPUs (AMD EPYC, Intel Xeon).", "RPBE single point on a slab in our DFT code, with a search for lower electronic states, 2 runs (88 to 132 atoms): 48 to 131 s each on 16 vCPUs (Intel Xeon).", "searches for saddles and their ends with a learned potential, and not DFT (132 atoms): 36 s on one shared H100.", "rev-vdW-DF2 force constants of an adsorbate by finite differences in our DFT code, 8 runs (132 atoms): 730 to 2,991 s each on 16 vCPUs (AMD EPYC, Intel Xeon)."]}